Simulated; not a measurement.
{"formula": "Y3PdGe3", "space_group": "C2/m", "property": "relaxed structure and formation energy", "method": {"name": "r²SCAN", "program": "dft", "known_error": "On alloys and other crystals with few anions or none in our tests, it missed measured formation enthalpies by 0.05 eV per atom and volumes by 1.5% on average. Its competing phases and elements may have used any of our builds. Put on one zero, their energies agreed within 0.13 meV per atom in nine of ten, but about one magnetic run in fifty ended in another state."}, "notes": ["A learned potential took the relaxation's first steps, and DFT finished it. No distortion of lower symmetry was looked for, except any that an order of spins or orbitals brings, so the crystal may be unstable against one.", "The hull is built from a list of measured and predicted phases of these elements, in the same method. Most of those were relaxed by a learned potential and then loosely by DFT, which in a few left the potential's cell as it was.", "In our tests the cohesive energies of 22 transition metals missed by 0.4 eV per atom on average, and a compound carries its elements' errors in proportion.", "The states at the Fermi level are averaged over about 0.1 eV.", "A label such as Y1 counts that element's sites, in the structure's order.", "The formation energy is relative to hcp Y (ferromagnetic in r²SCAN, unlike the real metal; the moments lower that metal by about 40 meV per Y atom), fcc Pd (ferromagnetic in r²SCAN, unlike the real metal; the moments lower that metal by about 10 meV per Pd atom) and diamond Ge.", "Our list of phases has no other structure of this formula, so none was compared."], "values": {"formation_energy_eV_per_atom": -1.007, "energy_above_hull_meV_per_atom": 2, "cohesive_energy_eV_per_atom": 5.02, "band_gap_eV": 0.0, "states_at_fermi_level_per_eV_per_atom": 0.42, "unenhanced_sommerfeld_coefficient_mJ_per_K2_per_mol_of_atoms": 0.99, "density_g_per_cm3": 6.55, "volume_Å3_per_atom": 21.4, "magnetic_order": "none", "dimensions_of_bonding": 3, "is_polar": false, "nearest_neighbours_Å": {"Pd–Ge": 2.52, "Ge–Ge": 2.57, "Y–Ge": 2.94}, "neighbours": {"Y1": "7 Ge at 2.97 to 3.45 Å, 4 Pd (2 at 3.07, 1 at 3.17 and 1 at 3.20 Å) and 4 Y (1 at 3.58, 1 at 3.63 and 2 at 3.76 Å)", "Y2": "7 Ge at 2.94 to 3.22 Å and 6 Y at 3.52 to 3.84 Å", "Y3": "6 Ge at 2.96 to 3.11 Å, 2 Pd at 3.21 Å and 6 Y at 3.54 to 3.77 Å", "Pd": "4 Ge (2 at 2.52, 1 at 2.63 and 1 at 2.75 Å) and 6 Y at 3.07 to 3.21 Å", "Ge1": "3 Pd (2 at 2.52 and 1 at 2.75 Å), 1 Ge at 2.57 Å and 5 Y (1 at 2.97, 2 at 3.08 and 2 at 3.10 Å) [1 more Y at 3.45 Å]", "Ge2": "2 Ge at 2.66 and 2.78 Å and 7 Y at 2.94 to 3.22 Å", "Ge3": "1 Pd at 2.63 Å, 1 Ge at 2.66 Å and 7 Y at 2.97 to 3.11 Å"}, "shortest_distances_of_other_pairs_Å": {"Pd–Pd": 3.5}, "lowest_mixture_of_other_formulas": [{"formula": "YGe", "space_group": "Cmcm", "share_of_atoms": 0.571, "formation_energy_eV_per_atom": -0.977, "structure_is_from": "the Materials Project"}, {"formula": "YPdGe", "space_group": "Pmmn", "share_of_atoms": 0.429, "formation_energy_eV_per_atom": -1.053, "structure_is_by_analogy": true}], "energy_above_that_mixture_meV_per_atom": 2}, "structure": {"cell": {"a": 10.676, "b": 4.287, "c": 13.925, "beta": 109.93}, "sites": [["Y", "4i", 0.0309, 0, 0.3795], ["Y", "4i", 0.1003, 0, 0.9227], ["Y", "4i", 0.2417, 0, 0.2274], ["Pd", "4i", 0.2561, 0, 0.6008], ["Ge", "4i", 0.3736, 0, 0.4527], ["Ge", "4i", 0.3758, 0, 0.9232], ["Ge", "4i", 0.4676, 0, 0.768]], "relaxed_in": "r²SCAN", "before_relaxation": {"source": "a calculated one from the Alexandria database", "space_group": "C2/m", "cell": {"a": 10.721, "b": 4.309, "c": 13.94, "beta": 109.83}, "sites": [["Y", "4i", 0.0287, 0, 0.3787], ["Y", "4i", 0.1008, 0, 0.9224], ["Y", "4i", 0.2405, 0, 0.2268], ["Pd", "4i", 0.2576, 0, 0.6], ["Ge", "4i", 0.3733, 0, 0.4523], ["Ge", "4i", 0.377, 0, 0.9242], ["Ge", "4i", 0.4691, 0, 0.768]]}}, "notes_on_the_results": {"notes": ["No lower state came from starting with parallel spins."]}, "run_times": {"relaxation_and_ground_state": ["The learned potential PET-MAD, first guess at the structure, which DFT may not use (14 atoms): 7 s on 4 vCPUs (AMD EPYC).", "r²SCAN single point, 2 runs (14 atoms): 22 s (120 k-points, light settings) and 36 s (36 k-points, spin-polarised) on 4 vCPUs (AMD EPYC).", "r²SCAN single point, 3 runs (14 atoms): from 12 s (288 k-points) to 18 s (120 k-points, spin-polarised, light settings) on 16 vCPUs (AMD EPYC), summing to 44 s.", "r²SCAN relaxation (14 atoms, 144 k-points, 7 steps): 22 s on 16 vCPUs (AMD EPYC).", "r²SCAN single point with band energies (14 atoms, 144 k-points, bands at 236 k-points): 23 s on 16 vCPUs (AMD EPYC).", "Together these used 28 vCPU-minutes."]}}